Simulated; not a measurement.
{"formula": "CaFeF4", "space_group": "C2/c", "property": "refractive index and optical absorption", "method": {"name": "r²SCAN+U by independent particles, moved to HSE06's gap, without excitons, local fields, phonons or spin–orbit coupling", "program": "dft", "known_error": "We have no test on magnets, and in our tests on 54 other crystals with direct gaps over 1.2 eV, it missed the refractive index measured below the gap by 3% on average."}, "notes": ["In a magnet one shift for all transitions is crude, and those within an ion's own shell, which colour many such crystals, are missing.", "The onsets share the error of HSE06's gap. In our tests on 44 magnetic insulators of 3d metals, HSE06 missed the measured gap, mostly an edge of absorption, by 0.7 eV on average, and was usually too wide.", "The remaining notes are on the crystal's structure and ground state.", "In our tests on five chlorides and bromides, the gap in r²SCAN with a U was up to 1.5 eV too narrow. We have tested no fluoride, whose gap may be several eV too narrow.", "r²SCAN+U can choose the wrong magnetic order, or give one to a crystal that really has none."], "caution": "The crystal's structure or ground state is in some doubt; see the notes after the results.", "values": {"refractive_index_at_long_wavelengths": 1.51, "electronic_permittivity": 2.27, "refractive_index_at_589_nm": 1.52, "refractive_index_at_589_nm_by_polarisation": {"nearly perpendicular to the ab plane": 1.51, "along b": 1.51, "at 4° from a": 1.53}, "birefringence_at_long_wavelengths": 0.015, "birefringence_at_589_nm": 0.016, "abbe_number": 76, "onset_of_direct_absorption_at_1_per_μm_eV": 6.83, "onset_above_band_gap_eV": 2.86, "onset_of_direct_absorption_at_10_per_μm_eV": 7.95, "direct_absorption_at_589_nm_per_μm": 0, "efficiency_of_an_ideal_solar_cell_0.5_μm_thick_by_direct_absorption_percent": 0.0}, "structure": {"cell": {"a": 7.111, "b": 10.948, "c": 5.28, "beta": 131.45}, "sites": [["Ca", "4e", 0, 0.1332, 0.25], ["Fe", "4e", 0, 0.5966, 0.25], ["F", "8f", 0.1552, 0.2866, 0.6422], ["F", "8f", 0.2468, 0.4721, 0.2341]], "relaxed_in": "r²SCAN+U (U = 2.5 eV on Fe)", "starting_structure": "a calculated one from the Alexandria database"}, "ground_state": {"method": "r²SCAN+U", "program": "dft", "energy_above_hull_meV_per_atom": 24, "magnetic_order": "ferromagnetic", "kind_of_order_is_decided_in_this_method": false}, "notes_on_the_results": {"notes": ["Every transition is moved up by 0.76 eV, which makes the least direct gap 3.99 eV, as in HSE06. The band gap in HSE06 is 3.97 eV, and without phonons nothing is absorbed between the two.", "The transition across r²SCAN+U's least direct gap, at Γ, is forbidden or nearly so: its Kane energy 2|p|²/m is under 0.01 eV. No transition at that point up to 3.0 eV higher has a mean Kane energy of 1 eV.", "Direct absorption that is under 1 per μm, but can still matter in a thick piece, begins at the least direct gap of 3.99 eV.", "Some polarisation reaches 1 per μm at 4.22 eV, and each has done so by 5.03 eV. But they don't all reach it at once until 7.14 eV.", "Up to 11 eV, the mean ε₂, smoothed by 0.1 eV, has a peak of 2.0 at 10.7 eV.", "The remaining notes are on the crystal's structure and ground state.", "The magnetic order is undecided, since the lowest states are too close to rank with confidence."]}, "run_times": {"this_property": ["HSE06 single point with band energies (12 atoms, 45 k-points, bands at 6 k-points, spin-polarised): 34 s on 16 vCPUs (AMD EPYC).", "r²SCAN+U single point with independent-particle optics (12 atoms, 280 k-points, 140-point k-mesh for the optics, 113 bands, k·p interpolation between the k-points, spin-polarised): 36 s on 16 vCPUs (AMD EPYC).", "r²SCAN+U single point with independent-particle optics (12 atoms, 280 k-points, 1 k-point for the optics, 39 empty bands, spin-polarised): 43 s on 16 vCPUs (AMD EPYC).", "Together these used 30 vCPU-minutes."]}}